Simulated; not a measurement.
{"formula": "FrBiS2", "space_group": "R-3m", "property": "Bader charges", "method": {"name": "r²SCAN+rVV10, with Bader's analysis of the density", "program": "our DFT code", "known_error": "In our tests on over 100 crystals, our DFT code's and VASP's mean charges of an element differed by 0.01 e in the median, and by about 0.3 e at most, in perchlorates, where our DFT code's match a calculation with all the electrons."}, "notes": ["A Bader charge is not an oxidation state: in a salt it's usually smaller, and in an alloy it also counts how the atoms share the space.", "Our own script averages the atoms' charges, and gives any maximum of the density on a bond between two like atoms of a non-metal or metalloid to those atoms.", "The values leave out spin–orbit coupling.", "The remaining notes are on the crystal's structure and ground state.", "Nearly all the compounds of Fr from which the hull is built are copies of like elements' compounds, so a missing competing phase is likelier than usual.", "Without spin–orbit coupling, the gap in r²SCAN+rVV10 of a compound of Pb, Bi or Po can be far wider than the real one, as it is in PbTe and Bi₂Te₃.", "With spin–orbit coupling a gap in r²SCAN+rVV10 is usually too narrow, so it needn't be nearer the real one than the gap without."], "values": {"mean_charges_e": {"Fr": 0.79, "Bi": 1.38, "S": -1.09}, "mean_basin_volumes_Å3": {"Fr": 39.0, "Bi": 22.6, "S": 31.0}}, "structure": {"cell": {"a": 4.17, "c": 24.609}, "sites": [["Fr", "3a", 0, 0, 0], ["Bi", "3b", 0, 0, 0.5], ["S", "6c", 0, 0, 0.2293]], "relaxed_in": "r²SCAN+rVV10", "starting_structure": "a guess, made by putting other elements into another crystal's structure, with its cell estimated from like compounds, by learned potentials and a fit to DFT's volumes"}, "ground_state": {"method": "r²SCAN+rVV10", "program": "our DFT code", "energy_above_hull_meV_per_atom": 0, "magnetic_order": "none"}, "run_times": {"this_property": ["Our DFT code, r²SCAN+rVV10 single point with Bader charges (4 atoms, 392 k-points): 17 s on 4 vCPUs (Intel Xeon)."]}}